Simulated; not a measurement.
{"formula": "C6H9N3O2", "space_group": "P2_12_12_1", "property": "electric field gradients and quadrupole couplings", "method": {"name": "r²SCAN+rVV10", "program": "dft", "known_error": "In our tests on 74 crystals, 83 quadrupole couplings of various elements lay typically 10% from the measured ones, and within 25% four times in five, though small ones can be far off."}, "notes": ["The gradients are for atoms at rest. Vzz is the tensor's principal value of largest size. A coupling is the size of eQVzz/h, for the isotope's tabulated quadrupole moment Q (Stone, IAEA, INDC(NDS)-0833, 2021). A site's number counts its element's sites in the structure's order.", "Our tests had no ²H, and no ¹⁴N in a molecule. Where water or a CH₃, NH₃ or NH₄ group turns, a measured coupling is an average, and can be far smaller.", "The remaining notes are on the crystal's structure and ground state.", "In a crystal of molecules, the gap in r²SCAN+rVV10 was typically 35 to 45% narrower than by G₀W₀ in our tests."], "caution": "Some of these results are doubtful; see the notes after them.", "values": {"sites": {"C1": {"Vzz_1e21_V_per_m2": -1.87, "asymmetry": 0.03}, "C2": {"Vzz_1e21_V_per_m2": 3.74, "asymmetry": 0.19}, "C3": {"Vzz_1e21_V_per_m2": 3.2, "asymmetry": 0.15}, "C4": {"Vzz_1e21_V_per_m2": -1.48, "asymmetry": 0.08}, "C5": {"Vzz_1e21_V_per_m2": -2.18, "asymmetry": 0.52}, "C6": {"Vzz_1e21_V_per_m2": 1.13, "asymmetry": 0.87}, "H1": {"Vzz_1e21_V_per_m2": 2.49, "asymmetry": 0.05, "isotope": "2H", "quadrupole_coupling_size_MHz": 0.172, "highest_NQR_line_MHz": 0.132}, "H2": {"Vzz_1e21_V_per_m2": 2.74, "asymmetry": 0.04, "isotope": "2H", "quadrupole_coupling_size_MHz": 0.19, "highest_NQR_line_MHz": 0.144}, "H3": {"Vzz_1e21_V_per_m2": 2.67, "asymmetry": 0.07, "isotope": "2H", "quadrupole_coupling_size_MHz": 0.184, "highest_NQR_line_MHz": 0.141}, "H4": {"Vzz_1e21_V_per_m2": 2.92, "asymmetry": 0.1, "isotope": "2H", "quadrupole_coupling_size_MHz": 0.201, "highest_NQR_line_MHz": 0.156}, "H5": {"Vzz_1e21_V_per_m2": 2.52, "asymmetry": 0.07, "isotope": "2H", "quadrupole_coupling_size_MHz": 0.174, "highest_NQR_line_MHz": 0.133}, "H6": {"Vzz_1e21_V_per_m2": 2.73, "asymmetry": 0.02, "isotope": "2H", "quadrupole_coupling_size_MHz": 0.189, "highest_NQR_line_MHz": 0.142}, "H7": {"Vzz_1e21_V_per_m2": 2.38, "asymmetry": 0.16, "isotope": "2H", "quadrupole_coupling_size_MHz": 0.165, "highest_NQR_line_MHz": 0.13}, "H8": {"Vzz_1e21_V_per_m2": 2.64, "asymmetry": 0.04, "isotope": "2H", "quadrupole_coupling_size_MHz": 0.182, "highest_NQR_line_MHz": 0.139}, "H9": {"Vzz_1e21_V_per_m2": 2.93, "asymmetry": 0.1, "isotope": "2H", "quadrupole_coupling_size_MHz": 0.202, "highest_NQR_line_MHz": 0.157}, "O1": {"Vzz_1e21_V_per_m2": -13.0, "asymmetry": 0.56, "isotope": "17O", "quadrupole_coupling_size_MHz": 8.05, "highest_NQR_line_MHz": 2.29}, "O2": {"Vzz_1e21_V_per_m2": -12.6, "asymmetry": 0.47, "isotope": "17O", "quadrupole_coupling_size_MHz": 7.8, "highest_NQR_line_MHz": 2.25}, "N1": {"Vzz_1e21_V_per_m2": -7.09, "asymmetry": 0.19, "Vzz_axis": "at 51° to its shortest bond (to C)", "isotope": "14N", "quadrupole_coupling_size_MHz": 3.5, "highest_NQR_line_MHz": 2.79}, "N2": {"Vzz_1e21_V_per_m2": 2.62, "asymmetry": 0.08, "Vzz_axis": "towards a neighbouring C", "isotope": "14N", "quadrupole_coupling_size_MHz": 1.29, "highest_NQR_line_MHz": 0.996}, "N3": {"Vzz_1e21_V_per_m2": -3.16, "asymmetry": 0.88, "Vzz_axis": "at 90° to the line to its nearest atom, an H", "isotope": "14N", "quadrupole_coupling_size_MHz": 1.56, "highest_NQR_line_MHz": 1.51}}}, "structure": {"cell": {"a": 5.092, "b": 7.037, "c": 18.718}, "sites": [["C", "4a", 0.0689, 0.0773, 0.4826], ["C", "4a", 0.0694, 0.4582, 0.2451], ["C", "4a", 0.1691, 0.4053, 0.3198], ["C", "4a", 0.1957, 0.4615, 0.9388], ["C", "4a", 0.2003, 0.5797, 0.5046], ["C", "4a", 0.2027, 0.584, 0.366], ["H", "4a", 0.0157, 0.1946, 0.6363], ["H", "4a", 0.0118, 0.6535, 0.3701], ["H", "4a", 0.028, 0.3095, 0.345], ["H", "4a", 0.0249, 0.6551, 0.52], ["H", "4a", 0.0507, 0.1306, 0.721], ["H", "4a", 0.112, 0.8351, 0.7977], ["H", "4a", 0.1512, 0.4889, 0.109], ["H", "4a", 0.1642, 0.3174, 0.8386], ["H", "4a", 0.2317, 0.1485, 0.4572], ["O", "4a", 0.1737, 0.9844, 0.2611], ["O", "4a", 0.2385, 0.4772, 0.197], ["N", "4a", 0.037, 0.0601, 0.5524], ["N", "4a", 0.0771, 0.6975, 0.8142], ["N", "4a", 0.1284, 0.494, 0.0538]], "relaxed_in": "r²SCAN+rVV10", "starting_structure": "a measured one from the Crystallography Open Database"}, "ground_state": {"method": "r²SCAN+rVV10", "program": "dft", "energy_above_hull_meV_per_atom": 140, "magnetic_order": "none"}, "notes_on_the_results": {"notes": ["By Löwdin's projections, N1's p orbital along the axis of Vzz holds 1.56 electrons, and the two across it 1.20 each on average; N2's p orbital along the axis of Vzz holds 1.26 electrons, and the two across it 1.42 each on average; N3's p orbital along the axis of Vzz holds 1.47 electrons, and the two across it 1.26 each on average. These counts move charge from anions to cations, so they compare only between sites with like neighbours, and to about 0.03 electron. In our tests such counts followed large changes of a gradient, but not always those of about 10%.", "Where the asymmetry is near 1, Vzz's sign and axis say little."]}, "run_times": {"this_property": ["r²SCAN+rVV10 single point with electric field gradients (80 atoms, 72 k-points): 46 s on 16 vCPUs (Intel Xeon).", "r²SCAN+rVV10 single point (80 atoms, 72 k-points): 71 s on 16 vCPUs (Intel Xeon).", "Together these used 31 vCPU-minutes."]}}